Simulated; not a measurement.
{"formula": "TlCaI3", "space_group": "Cmcm", "property": "relaxed structure and formation energy", "method": {"name": "r²SCAN+rVV10", "program": "our DFT code"}, "notes": ["A learned potential took the relaxation's first steps, and DFT finished it. No distortion of lower symmetry was looked for, except any that an order of spins or orbitals brings, so the crystal may be unstable against one.", "The values with spin–orbit coupling rest on a further run, with no atom moved. All the others leave it out. In our tests on six compounds, our DFT code and VASP differed by 0.01 eV per atom on average in the coupling's effect on the formation energy.", "The hull is built from a list of measured and predicted phases of these elements, in the same method. Most of those were relaxed by a learned potential and then loosely by DFT, which in a few left the potential's cell as it was.", "Without spin–orbit coupling, which lowers free atoms of Tl, Pb, Bi and Po, the cohesive energy is too high.", "A label such as I1 counts that element's sites, in the structure's order.", "The formation energy is relative to hcp Tl, fcc Ca and solid I₂.", "Our list of phases has no other structure of this formula, so none was compared.", "The relaxed crystal is itself among the listed phases, one from the Materials Project.", "Without spin–orbit coupling, the gap in r²SCAN+rVV10 of a halide of Tl or Pb is typically about 10% too narrow.", "With spin–orbit coupling a gap in r²SCAN+rVV10 is usually too narrow, so it needn't be nearer the real one than the gap without."], "structure": {"cell": {"a": 4.523, "b": 14.877, "c": 11.571}, "sites": [["Tl", "4c", 0, 0.2541, 0.25], ["Ca", "4a", 0, 0, 0], ["I", "4c", 0, 0.9277, 0.25], ["I", "8f", 0, 0.3608, 0.5544]], "relaxed_in": "r²SCAN+rVV10", "before_relaxation": {"source": "a calculated one from the Materials Project", "space_group": "Cmcm", "cell": {"a": 4.579, "b": 15.175, "c": 11.652}, "sites": [["Tl", "4c", 0, 0.2554, 0.25], ["Ca", "4a", 0, 0, 0], ["I", "4c", 0, 0.9251, 0.25], ["I", "8f", 0, 0.3632, 0.5555]]}}, "values": {"formation_energy_eV_per_atom": -1.406, "energy_above_hull_meV_per_atom": 0, "cohesive_energy_eV_per_atom": 3.19, "band_gap_eV": 3.61, "gap_is_direct": false, "least_direct_gap_eV": 3.77, "density_g_per_cm3": 5.33, "volume_Å3_per_atom": 38.93, "magnetic_order": "none", "formation_energy_with_spin_orbit_eV_per_atom": -1.358, "band_gap_with_spin_orbit_eV": 3.23, "least_direct_gap_with_spin_orbit_eV": 3.35, "dimensions_of_bonding": 3, "is_polar": false, "nearest_neighbours_Å": {"Ca–I": 3.09, "Tl–I": 3.43}, "neighbours": {"Tl": "8 I (2 at 3.43, 4 at 3.63 and 2 at 3.86 Å)", "Ca": "6 I (2 at 3.09 and 4 at 3.13 Å) [CaI₆ octahedron]", "I1": "2 Ca at 3.09 Å (139° apart) and 2 Tl at 3.43 Å", "I2": "2 Ca at 3.13 Å (93° apart) and 3 Tl (2 at 3.63 and 1 at 3.86 Å)"}, "lowest_mixture_of_other_formulas": [{"formula": "Tl4CaI6", "space_group": "Pbam", "share_of_atoms": 0.55, "formation_energy_eV_per_atom": -1.04, "structure_is_by_analogy": true}, {"formula": "CaI2", "space_group": "P-3m1", "share_of_atoms": 0.45, "formation_energy_eV_per_atom": -1.849, "structure_is_from": "the Materials Project"}], "energy_above_that_mixture_meV_per_atom": -2}, "notes_on_the_results": {"notes": ["Through its 8 I, Tl shares faces with 2 Tl, edges with 4 Tl and 6 Ca, and corners with 4 Ca. Through its 6 I, Ca shares edges with 6 Tl and 2 Ca, and corners with 4 Tl and 2 Ca (Ca–I–Ca 139°).", "No moments survive from a start with parallel spins.", "The band gap is indirect, from a point near k = (0, 0.41, 0.27) to the zone-boundary point k = (0, 1, 0). At their nearest, the two edges' k-points lie 0.29 Å⁻¹ apart. The least direct gap lies at a point near k = (0, 0.82, 0). Here k is in the reciprocal axes of the conventional cell."], "on_the_method": {"known_error": "On compounds with a large volume per atom in our tests, it missed measured formation enthalpies by 0.06 eV per atom and volumes by 1.7% on average. Its competing phases and elements may have used any of our builds. Put on one zero, their energies agreed within 0.13 meV per atom in nine of ten, but about one magnetic run in fifty ended in another state."}}, "run_times": {"relaxation_and_ground_state": ["Our DFT code, r²SCAN+rVV10 single point, 2 runs (10 atoms, 24 k-points): 15 s and 26 s (spin-polarised) on 4 vCPUs (Intel Xeon).", "Our DFT code, r²SCAN+rVV10 relaxation (10 atoms, 24 k-points, 6 steps): 31 s on 4 vCPUs (Intel Xeon).", "Our DFT code, r²SCAN+rVV10 relaxation (10 atoms, 120 k-points, 2 steps): 10 s on 16 vCPUs (AMD EPYC).", "Our DFT code, r²SCAN+rVV10 single point with band energies (10 atoms, 24 k-points, bands at 49 k-points): 11 s on 16 vCPUs (Intel Xeon).", "Our DFT code, r²SCAN+rVV10 single point with band energies, 3 runs (10 atoms, 24 k-points): from 23 s (bands at 10 k-points) to 28 s (bands at 17 k-points) on 4 vCPUs (Intel Xeon), summing to 77 s.", "Our DFT code, r²SCAN+rVV10+SOC single point with band energies, 2 runs (10 atoms, 24 k-points): 14 s (bands at 11 k-points) and 17 s (with a search for the band edges over many further k-points) on 16 vCPUs (AMD EPYC).", "Together these used 24 vCPU-minutes."]}}